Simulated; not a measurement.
{"formula": "Tl6MnNbS8", "space_group": "P-43m", "property": "electric field gradients and quadrupole couplings", "method": {"name": "r²SCAN+rVV10", "program": "dft", "known_error": "In our tests on 74 crystals, none a known magnet or with a U, 83 quadrupole couplings lay typically 10% from the measured ones, but small ones can be far off, and in four salts with nearly degenerate d orbitals Fe's Mössbauer splittings were mostly 1.6 to 3 times too large."}, "notes": ["The gradients are for atoms at rest. Vzz is the tensor's principal value of largest size. A coupling is the size of eQVzz/h, for the isotope's tabulated quadrupole moment Q (Stone, IAEA, INDC(NDS)-0833, 2021). A site's number counts its element's sites in the structure's order.", "Spin–orbit coupling is left out, which can move the gradients at and beside Tl. In our tests it moved some heavy elements' by next to nothing, and Bi's in Bi₂Se₃ by over half.", "We haven't compared a gradient at Tl1 and Tl2 with measurement, so the known error doesn't cover it.", "The gradients are those of the magnetic state, whose order, uneven filling of the orbitals or slight distortion can give a site a gradient or an asymmetry that the structure's symmetry forbids. Where it makes a site's atoms differ, the largest is given. An NQR line leaves out the hyperfine field of that order, which would split it.", "The remaining notes are on the crystal's structure and ground state.", "The ground state's two gaps alone don't show whether spin–orbit coupling has inverted the bands.", "r²SCAN+rVV10 can choose the wrong magnetic order, or give one to a crystal that really has none."], "caution": "The crystal's structure or ground state is in some doubt; see the notes after the results.", "structure": {"cell": {"a": 7.557}, "sites": [["Tl", "3c", 0, 0.5, 0.5], ["Tl", "3d", 0.5, 0, 0], ["Mn", "1a", 0, 0, 0], ["Nb", "1b", 0.5, 0.5, 0.5], ["S", "4e", 0.1613, 0.1613, 0.1613], ["S", "4e", 0.6743, 0.6743, 0.6743]], "relaxed_in": "r²SCAN+rVV10", "starting_structure": "a calculated one, made by putting other elements into a structure from the Materials Project or the Crystallography Open Database and relaxing it with the learned potential PET-OMat"}, "values": {"sites": {"Tl1": {"Vzz_1e21_V_per_m2": -14.1, "asymmetry": 0.0}, "Tl2": {"Vzz_1e21_V_per_m2": -16.8, "asymmetry": 0.0}, "Mn": {"Vzz_1e21_V_per_m2": 0.0}, "Nb": {"Vzz_1e21_V_per_m2": 0.0}, "S1": {"Vzz_1e21_V_per_m2": 4.27, "asymmetry": 0.0, "Vzz_axis": "along ⟨111⟩ (towards a neighbouring Mn)", "isotope": "33S", "quadrupole_coupling_size_MHz": 7.17, "highest_NQR_line_MHz": 3.58}, "S2": {"Vzz_1e21_V_per_m2": -2.72, "asymmetry": 0.0, "Vzz_axis": "along ⟨111⟩ (towards a neighbouring Nb)", "isotope": "33S", "quadrupole_coupling_size_MHz": 4.56, "highest_NQR_line_MHz": 2.28}}}, "ground_state": {"method": "r²SCAN+rVV10", "program": "dft", "energy_above_hull_meV_per_atom": 46, "magnetic_order": "ferromagnetic"}, "notes_on_the_results": {"notes": ["By Löwdin's projections, S1's p orbital along the axis of Vzz holds 1.40 electrons, and the two across it 1.57 each on average; S2's p orbital along the axis of Vzz holds 1.49 electrons, and the two across it 1.51 each on average. These counts move charge from anions to cations, so they compare only between sites with like neighbours, and to about 0.03 electron. In our tests an imbalance of under 0.2 electron followed the gradient poorly.", "The remaining notes are on the crystal's structure and ground state.", "The gap depends on the magnetic order: on the k-points of the final runs in r²SCAN+rVV10, an order with opposed spins at +7.7 meV per Mn has a gap about 0.9 eV wider than the given order's.", "Calculated moments can open a gap as narrow as this crystal's in one that is really a metal, as r²SCAN's do in TaSe₂, though a real gap may also be wider."]}, "run_times": {"this_property": ["r²SCAN+rVV10 single point with electric field gradients (16 atoms, 128 k-points, spin-polarised): 37 s on 16 vCPUs (Intel Xeon).", "r²SCAN+rVV10 single point (16 atoms, 128 k-points, spin-polarised): 62 s on 16 vCPUs (Intel Xeon).", "Together these used 26 vCPU-minutes."]}}